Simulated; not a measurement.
{"formula": "HfCoC", "space_group": "P-62m", "property": "relaxed structure and formation energy", "method": {"name": "r²SCAN", "program": "dft", "known_error": "On magnetic metals in our tests, it missed measured formation enthalpies by 0.08 eV per atom and volumes by 2% on average. Its competing phases and elements may have used any of our builds. Put on one zero, their energies agreed within 0.13 meV per atom in nine of ten, but about one magnetic run in fifty ended in another state."}, "notes": ["The values with spin–orbit coupling rest on a further run, with no atom moved and the spins started along c. All the others leave it out.", "The hull is built from a list of measured and predicted phases of these elements, in the same method. Most of those were relaxed by a learned potential and then loosely by DFT, which in a few left the potential's cell as it was.", "In our tests the cohesive energies of 22 transition metals missed by 0.4 eV per atom on average, and a compound carries its elements' errors in proportion.", "The states at the Fermi level are averaged over about 0.1 eV.", "A label such as C1 counts that element's sites, in the structure's order.", "Our list of phases has no other structure of this formula, so none was compared.", "r²SCAN puts the magnetic metals Cr, Fe and Co too low in energy beside many of their compounds, so one that has been made can seem unstable, most of all where that element is among its competing phases. In our tests, the formation energies of CoSb, Co₂P, Zr₂Co, HfCo₂, FeGe, FeSi and Cr₃Si lay about 0.1 to 0.2 eV per atom above measured ones, but those of Pt's alloys with Cr or Fe (CrPt₃, FePt, FePt₃ and Fe₃Pt) lay about as far below.", "r²SCAN can give a metal moments that are too large, or that the real one lacks, and can choose the wrong order."], "values": {"formation_energy_eV_per_atom": -0.353, "energy_above_hull_meV_per_atom": 370, "cohesive_energy_eV_per_atom": 6.59, "band_gap_eV": 0.0, "states_at_fermi_level_per_eV_per_atom": 0.21, "unenhanced_sommerfeld_coefficient_mJ_per_K2_per_mol_of_atoms": 0.5, "density_g_per_cm3": 12.45, "volume_Å3_per_atom": 11.09, "magnetic_order": "antiferromagnetic", "kind_of_order_is_decided_in_this_method": true, "net_moment_μB_per_formula_unit": 0.0, "formation_energy_with_spin_orbit_eV_per_atom": -0.355, "band_gap_with_spin_orbit_eV": 0.0, "states_at_fermi_level_with_spin_orbit_per_eV_per_atom": 0.21, "dimensions_of_bonding": 3, "is_polar": false, "nearest_neighbours_Å": {"Co–C": 2.16, "Hf–C": 2.43}, "neighbours": {"Hf": "5 C at 2.43 Å, 6 Co at 2.66 Å and 6 Hf (4 at 3.14 and 2 at 3.23 Å)", "Co": "4 C (2 at 2.16 and 2 at 2.32 Å), 2 Co at 2.48 Å and 6 Hf at 2.66 Å [CoC₄ tetrahedron, angles 96 to 116°]", "C1": "6 Co at 2.16 Å and 3 Hf at 2.43 Å [CCo₆Hf₃ tricapped trigonal prism]", "C2": "3 Co at 2.32 Å and 6 Hf at 2.43 Å"}, "lowest_mixture_of_other_formulas": [{"formula": "HfC", "space_group": "Fm-3m", "share_of_atoms": 0.667, "formation_energy_eV_per_atom": -1.086, "structure_is_from": "the Materials Project"}, {"formula": "Co", "share_of_atoms": 0.333}], "energy_above_that_mixture_meV_per_atom": 370}, "structure": {"cell": {"a": 5.973, "c": 3.23}, "sites": [["Hf", "3f", 0.4073, 0, 0], ["Co", "3g", 0.7603, 0, 0.5], ["C", "1a", 0, 0, 0], ["C", "2d", "1/3", "2/3", 0.5]], "relaxed_in": "r²SCAN", "before_relaxation": {"source": "a guess, made by putting other elements into a known structure and scaling its cell", "space_group": "P-62m", "cell": {"a": 5.624, "c": 3.466}, "sites": [["Hf", "3f", 0.4351, 0, 0], ["Co", "3g", 0.7572, 0, 0.5], ["C", "1a", 0, 0, 0], ["C", "2d", "1/3", "2/3", 0.5]]}}, "notes_on_the_results": {"notes": ["DFT reaches this structure both by itself and after a learned potential has taken the relaxation's first steps. No distortion of lower symmetry was looked for, except any that an order of spins or orbitals brings, so the crystal may be unstable against one.", "Through its 5 C, Hf shares edges with 6 Hf and 6 Co, and corners with 10 Hf (Hf–C–Hf 120 to 136°) and 6 Co. Through its 4 C, Co shares edges with 6 Hf and 2 Co, and corners with 6 Hf and 10 Co (Co–C–Co 97 to 141°).", "The formation energy is relative to hcp Hf, ferromagnetic fcc Co (lower in r²SCAN than its usual form) and graphite.", "Its electrons could fill whole bands, but these overlap the next by at least 0.72 eV."]}, "run_times": {"relaxation_and_ground_state": ["The learned potential PET-OMat, first guess at the structure, which DFT may not use (9 atoms): 9 s on 4 vCPUs (Intel Xeon).", "r²SCAN single point, 18 runs: from 10 s (9 atoms, 396 k-points, light settings) to 95 s (9 atoms, 490 k-points, spin-polarised, light settings) on 4 vCPUs (AMD EPYC), summing to 8.6 min.", "r²SCAN single point, 18 runs (spin-polarised): from 20 s (9 atoms, 2,000 k-points) to 85 s (18 atoms, 1,000 k-points) on 16 vCPUs (AMD EPYC), summing to 11 min.", "r²SCAN relaxation, 6 runs (spin-polarised): from 14 s (9 atoms, 588 k-points, 6 steps) to 54 s (18 atoms, 240 k-points, 6 steps) on 16 vCPUs (AMD EPYC), summing to 3.2 min.", "r²SCAN relaxation, 3 runs (9 atoms): from 11 s (200 k-points, 2 steps) to 25 s (588 k-points, 5 steps) on 4 vCPUs (AMD EPYC), summing to 54 s.", "r²SCAN single point with band energies, 3 runs (18 atoms, 648 k-points, spin-polarised): from 21 s (bands at 9 k-points) to 2.2 min (bands at 319 k-points) on 16 vCPUs (AMD EPYC), summing to 3.5 min.", "r²SCAN single point with density of states (18 atoms, 5×5×5 k-mesh, 10×10×10 k-mesh for the density of states, spin-polarised): 36 s on 16 vCPUs (AMD EPYC).", "r²SCAN+SOC single point with density of states (18 atoms, 5×5×5 k-mesh, 10×10×10 k-mesh for the density of states): 57 s on 16 vCPUs (AMD EPYC).", "Together these used 5.8 vCPU-hours."]}}